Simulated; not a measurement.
{"property": "core-level binding energies and their shifts (XPS)", "surface": "bare CoSi₂(111), ending in a Si–Co–Si trilayer", "species": "SiH3(NiPr2) ((diisopropylamino)silane), after a reaction on the surface. It is split into C6H16NSi (bonded to the surface's Co and Si) and H (bonded to the surface's Co and Si). Within the adsorbate 1 Si–H bond opened.", "structure_from": "r²SCAN+rVV10 in our DFT code relaxed it, after a search with a learned potential. That search was for the whole adsorbate and met this product on the way, so other products may lie lower, and the barrier to it wasn't calculated. In that functional it lies at -2.14 eV from the clean slab and the free adsorbate.", "series": ["Core levels of the products of the adsorption of the monoaminosilanes on bare CoSi₂(111), ending in a Si–Co–Si trilayer, changing the amino group", "Core levels of the products of the adsorption of SiH3(NiPr2) on bare silicides and aluminides, changing the compound"], "slab": "The slab was cut from the bulk crystal, with 3 Si–Co–Si trilayers. The lowest is held at the bulk's places. Here its cell has 55 Si, 27 Co, 17 H, 6 C and N in all, on 1.10 nm², which makes 0.91 of the added species per nm².", "definition": "A binding energy is the energy that takes one electron out of that atom's core shell, with the other electrons relaxed and the nuclei held, as in the main line of an X-ray photoelectron spectrum (XPS). It counts from the Fermi level. For a shift from a gas, the clean face's work function is added. A shift is this line less the other, so that a positive one is a higher binding energy. Its initial-state part is the change in the depth of the shell's Kohn–Sham level without a hole, and its final-state part is the rest, which is negative where the hole is better screened. Satellites, multiplets and vibrations are left out.", "method": "Plane-wave PAW DFT in VASP 6.6.1, in r²SCAN, RPBE and PBEsol, all on that one structure, with a cutoff of 450 eV, real-space projectors, Gaussian smearing of 0.15 eV, a shifted 3×3 mesh, and the Coulomb kernel cut off across the vacuum. The PAW files are Si_GW, Co, H, C and N_GW. Each energy is the difference of two self-consistent total energies, with and without the hole (ΔSCF). The hole is spherical and has no spin, and the rest of the core is frozen. The runs have no spin. The electron goes to the Fermi level. Our own classical correction, for a charge and its mirror image with the calculated dipole, takes out the repulsion of the hole's periodic images. Charges are Bader's, from critic2, and count the hole's own. They're only a rough guide to a shift, since a hole makes its atom's basin swell, and the border between two atoms of one element moves easily. So a species' gain of Bader electrons overstates what the hole draws from the slab, most of all where its atom is bonded to the surface. A bond here is a distance within about 0.4 Å of the sum of two covalent radii. For H that is 0.3 Å, so a line's fragment may be named without an H that bridges to the surface.", "scale": "The calculation gives only differences, so each functional is made to match one measured line of each element, which no shift depends on: Si 2p3/2 at 107.1 eV in SiH4 gas (our estimate from the 107.3 eV that Ozaki et al., 2016 give for Si 2p, which we take for the doublet's centre); N 1s at 405.52 eV in NH3 gas (as given by Jana and Herbert, 2023); C 1s at 290.84 eV in CH4 gas (as given by Wang and Chong, 2025); Co 2p3/2 at 778.06 eV from the Fermi level in CoTe₂ (as given by Shelke et al., 2025).", "known_errors": "Our lab check was on faces of metals, clean and with atoms or small molecules. r²SCAN missed 19 measured shifts of the substrate's own top atoms by 0.07 eV on average, or 20% of their mean size (RPBE by 0.06 eV and PBEsol by 0.06 eV), and by 0.1 at most, and had the right sign in 15 of the 15 of 0.2 eV or more. It missed 34 binding energies by 0.20 eV on average, or 0.05% (RPBE by 0.26 eV and PBEsol by 0.27 eV), and by 0.7 at most. In a change of those from one species or surface to another it missed by 0.29 eV, or 23% of the changes' mean size. That met our own marks. It had no case like this one, with such a species on this sort of substrate, so these values' errors may be larger. The scale of Co is set in a metallic crystal, and carries over to other materials less well. On such scales r²SCAN's binding energies of gases were off from measurements by -0.1 to +0.1 eV for Sn, -1.2 to -0.3 eV for Ti, -1.1 to -0.3 eV for Cr, +0.3 to +0.4 eV for Fe and +0.2 to +0.9 eV for Co (at most 0.3%), and no other element was tested. A distance between such a line and another element's has that error too, and shifts between like compounds should be surer. On the molecules by which we chose the PAW files, r²SCAN's shifts differed on average from those of all-electron PySCF, whose whole core relaxes, by 0.18 eV for Si (7%; 6 molecules; 0.11 eV in the final-state part alone), 0.04 eV for N (1%; 8 molecules; 0.02 eV in the final-state part alone), 0.05 eV for C (1%; 10 molecules; 0.03 eV in the final-state part alone) and 0.04 eV for Co (5%; 2 molecules; 0.17 eV in the final-state part alone). In tests on Al, Cu or Ru, a line moved by 0.02 eV on average and 0.07 at most with the holes twice as far apart, at the same coverage (6 holes, in PBEsol); by 0.01 eV on average and 0.02 at most with a finer k-mesh (6 holes, in PBEsol); by 0.04 eV on average and 0.14 at most with a cutoff of 600 eV and exact projectors (6 holes, in r²SCAN). At the top of a tall species the holes' distance moved one by 0.11 eV. No thicker slab of a metal was tested. No shift of a surface species from a free molecule was checked against measurements, and such a one also has the error of the face's vacuum level. The lines are for this coverage, and include the field of the species in the other cells. In three PBEsol tests outside metals, a quarter of the coverage moved a line by 0.14 to 0.37 eV, or 14 to 27% of the species' change to the vacuum level. A line also depends on its structure: bonds 0.02 Å shorter moved one molecule's Hf 4f by 0.22 eV.", "substrate": {"about": "Its own lines are of a hole in a supercell of 81 atoms of the bulk crystal, at the slab's calculated lattice. The scales' crystals have lattices of their own, so even a pure metal's line can differ a little from the one that sets its scale.", "binding_energy_eV": {"Co 2p3/2": {"r²SCAN": 778.54, "RPBE": 778.61, "PBEsol": 778.59}, "Si 2p3/2": {"r²SCAN": 99.39, "RPBE": 99.5, "PBEsol": 99.58}}, "clean_face's_work_function_eV": {"r²SCAN": 5.29, "RPBE": 5.06, "PBEsol": 5.2}, "work_function_with_the_species_in_r²SCAN_eV": 4.09}, "lines": [{"line": "Si 2p3/2", "atom": "Si1", "which_is": "Si in C6H16NSi, bonded to 2 H and N, and to Co and Si of the surface", "atoms_like_it_with_itself": 1, "bond_lengths_ang": {"H": [1.49, 1.49], "N": [1.85], "surface Co": [2.27], "surface Si": [2.59]}, "height_over_the_clean_face's_outermost_heavy_atom_ang": 1.8, "binding_energy_eV": {"r²SCAN": 99.83, "RPBE": 99.88, "PBEsol": 99.9}, "shifts": [{"from": "the substrate's own line", "eV": {"r²SCAN": 0.44, "RPBE": 0.38, "PBEsol": 0.33}, "initial-state_part_in_r²SCAN_eV": -0.27, "final-state_part_in_r²SCAN_eV": 0.71}, {"from": "free SiH3(NiPr2)'s Si bonded to 3 H and N", "eV": {"r²SCAN": -1.29, "RPBE": -1.41, "PBEsol": -1.28}, "initial-state_part_in_r²SCAN_eV": 1.5, "final-state_part_in_r²SCAN_eV": -2.79}], "in_r²SCAN": {"bader_charge_without_and_with_the_hole_e": [2.04, 1.21], "species'_gain_of_bader_electrons_with_the_hole": 1.02, "correction_for_the_hole's_images_already_included_eV": -0.02}}, {"line": "N 1s", "atom": "N2", "which_is": "N in C6H16NSi, bonded to 2 C and Si, and to Si of the surface", "atoms_like_it_with_itself": 1, "bond_lengths_ang": {"C": [1.51, 1.52], "Si": [1.85], "surface Si": [2.17]}, "height_over_the_clean_face's_outermost_heavy_atom_ang": 2.3, "binding_energy_eV": {"r²SCAN": 398.37, "RPBE": 398.42, "PBEsol": 398.57}, "shifts": [{"from": "free SiH3(NiPr2)'s N bonded to 2 C and Si", "eV": {"r²SCAN": 0.03, "RPBE": -0.12, "PBEsol": -0.04}, "initial-state_part_in_r²SCAN_eV": 2.84, "final-state_part_in_r²SCAN_eV": -2.81}], "in_r²SCAN": {"bader_charge_without_and_with_the_hole_e": [-1.47, -1.3], "species'_gain_of_bader_electrons_with_the_hole": 0.56, "correction_for_the_hole's_images_already_included_eV": -0.05}}, {"line": "C 1s", "atom": "C3", "which_is": "C in C6H16NSi, bonded to H, N and 2 C", "atoms_like_it_with_itself": 2, "bond_lengths_ang": {"H": [1.09], "N": [1.51], "C": [1.53, 1.53]}, "height_over_the_clean_face's_outermost_heavy_atom_ang": 2.6, "binding_energy_eV": {"r²SCAN": 285.39, "RPBE": 285.42, "PBEsol": 285.49}, "shifts": [{"from": "free SiH3(NiPr2)'s C bonded to H, N and 2 C", "eV": {"r²SCAN": -0.68, "RPBE": -0.81, "PBEsol": -0.74}, "initial-state_part_in_r²SCAN_eV": 1.37, "final-state_part_in_r²SCAN_eV": -2.05}], "in_r²SCAN": {"bader_charge_without_and_with_the_hole_e": [0.3, -0.74], "species'_gain_of_bader_electrons_with_the_hole": 0.45, "correction_for_the_hole's_images_already_included_eV": -0.08}}, {"line": "C 1s", "atom": "C4", "which_is": "C in C6H16NSi, bonded to 3 H and C", "atoms_like_it_with_itself": 4, "bond_lengths_ang": {"H": [1.09, 1.09, 1.09], "C": [1.53]}, "height_over_the_clean_face's_outermost_heavy_atom_ang": 2.9, "binding_energy_eV": {"r²SCAN": 284.32, "RPBE": 284.39, "PBEsol": 284.38}, "shifts": [{"from": "free SiH3(NiPr2)'s C bonded to 3 H and C", "eV": {"r²SCAN": -0.69, "RPBE": -0.81, "PBEsol": -0.75}, "initial-state_part_in_r²SCAN_eV": 1.22, "final-state_part_in_r²SCAN_eV": -1.91}], "in_r²SCAN": {"bader_charge_without_and_with_the_hole_e": [-0.02, -1.14], "species'_gain_of_bader_electrons_with_the_hole": 0.39, "range_of_the_like_atoms'_initial-state_shifts_from_this_one_eV": [-0.13, 0.11], "correction_for_the_hole's_images_already_included_eV": -0.09}}, {"line": "Si 2p3/2", "atom": "Si5", "which_is": "surface Si bonded to 3 Co, and to N and Si of the species", "atoms_like_it_with_itself": 1, "bond_lengths_ang": {"Co": [2.26, 2.31, 2.33], "species N": [2.17], "species Si": [2.59]}, "height_over_the_clean_face's_outermost_heavy_atom_ang": 0.2, "binding_energy_eV": {"r²SCAN": 99.37, "RPBE": 99.46, "PBEsol": 99.58}, "shifts": [{"from": "the substrate's own line", "eV": {"r²SCAN": -0.02, "RPBE": -0.03, "PBEsol": 0.0}, "initial-state_part_in_r²SCAN_eV": 0.16, "final-state_part_in_r²SCAN_eV": -0.18}], "in_r²SCAN": {"bader_charge_without_and_with_the_hole_e": [0.76, -0.07], "correction_for_the_hole's_images_already_included_eV": 0.0}}, {"line": "Co 2p3/2", "atom": "Co6", "which_is": "surface Co bonded to 7 Si, and to Si of the species", "atoms_like_it_with_itself": 1, "bond_lengths_ang": {"Si": "2.24 to 2.45", "species Si": [2.27]}, "height_over_the_clean_face's_outermost_heavy_atom_ang": -0.4, "binding_energy_eV": {"r²SCAN": 778.68, "RPBE": 778.71, "PBEsol": 778.69}, "shifts": [{"from": "the substrate's own line", "eV": {"r²SCAN": 0.14, "RPBE": 0.11, "PBEsol": 0.1}, "initial-state_part_in_r²SCAN_eV": 0.22, "final-state_part_in_r²SCAN_eV": -0.08}], "in_r²SCAN": {"bader_charge_without_and_with_the_hole_e": [-1.08, -0.79], "correction_for_the_hole's_images_already_included_eV": 0.0}}, {"line": "Co 2p3/2", "atom": "Co7", "which_is": "surface Co bonded to H and 7 Si", "atoms_like_it_with_itself": 1, "bond_lengths_ang": {"H": [1.6], "Si": "2.22 to 2.37"}, "height_over_the_clean_face's_outermost_heavy_atom_ang": -0.6, "binding_energy_eV": {"r²SCAN": 778.48, "RPBE": 778.53, "PBEsol": 778.53}, "shifts": [{"from": "the substrate's own line", "eV": {"r²SCAN": -0.06, "RPBE": -0.07, "PBEsol": -0.07}, "initial-state_part_in_r²SCAN_eV": 0.07, "final-state_part_in_r²SCAN_eV": -0.13}], "in_r²SCAN": {"bader_charge_without_and_with_the_hole_e": [-0.95, -0.68], "correction_for_the_hole's_images_already_included_eV": 0.0}}, {"line": "Si 2p3/2", "atom": "Si8", "which_is": "surface Si bonded to H, 3 Co and 3 Si", "atoms_like_it_with_itself": 1, "bond_lengths_ang": {"H": [1.71], "Co": [2.2, 2.22, 2.24], "Si": [2.55, 2.58, 2.59]}, "height_over_the_clean_face's_outermost_heavy_atom_ang": -0.1, "binding_energy_eV": {"r²SCAN": 99.1, "RPBE": 99.19, "PBEsol": 99.29}, "shifts": [{"from": "the substrate's own line", "eV": {"r²SCAN": -0.29, "RPBE": -0.3, "PBEsol": -0.29}, "initial-state_part_in_r²SCAN_eV": -0.15, "final-state_part_in_r²SCAN_eV": -0.14}], "in_r²SCAN": {"bader_charge_without_and_with_the_hole_e": [0.85, -0.26], "correction_for_the_hole's_images_already_included_eV": 0.0}}], "agreement_of_the_functionals": {"shifts_whose_sign_they_agree_on": 6, "shifts_whose_sign_they_disagree_on": 0, "other_shifts_within_0.1_eV_of_zero_in_one_or_more": 3, "their_mean_span": "0.08 eV, or 20% of the shifts' mean size"}, "clean_face's_top_atoms'_binding_energies_in_r²SCAN_eV": ["Si bonded to 3 Co and 3 Si, 0.0 Å deep: 98.54", "Co bonded to 7 Si, 0.7 Å deep: 778.24", "Si bonded to 4 Co and 3 Si, 1.4 Å deep: 99.23", "Si bonded to 4 Co, 2.9 Å deep: 99.33"], "structure": {"about": "In Å, with z along the outward normal. The atoms with lines are numbered, and the rest of the species and the slab's nearest atoms follow.", "cell_ang": [[11.259, 0.0, 0.0], [-5.629, 9.75, 0.0], [0.0, 0.0, 23.0]], "atoms": ["Si1 0.00 0.00 0.00", "N2 -0.89 -1.52 0.58", "C3 0.01 -2.70 0.85", "C4 -0.76 -3.98 1.14", "Si5 -1.42 -1.53 -1.53", "Co6 0.45 -0.31 -2.21", "Co7 2.40 2.92 -2.32", "Si8 0.48 1.90 -1.84", "H -1.06 0.99 0.30", "H 1.11 0.28 0.95", "C 1.03 -2.46 1.97", "C -1.87 -1.33 1.73", "C -1.47 -0.24 2.71", "C -3.30 -1.14 1.26", "H -1.03 -4.07 2.19", "H -1.65 -4.07 0.52", "H -0.12 -4.84 0.90", "H 0.58 -2.83 -0.07", "H 0.54 -2.35 2.94", "H 1.67 -1.60 1.78", "H 1.67 -3.34 2.02", "H -1.84 -2.28 2.27", "H -1.71 0.76 2.34", "H -0.41 -0.26 2.96", "H -2.03 -0.39 3.64", "H -3.62 -1.97 0.63", "H -3.96 -1.10 2.13", "H -3.42 -0.21 0.70", "H 1.73 2.60 -0.90", "Co -1.35 2.94 -2.47", "Co -1.36 -3.58 -2.49", "Si 2.38 5.13 -1.83", "Si 4.31 1.83 -1.78", "Si 2.41 -1.42 -1.77", "Co -3.20 -0.35 -2.41", "Si 4.25 3.98 -3.23", "Si 0.50 -2.44 -3.18", "Si 2.36 0.74 -3.19", "Si -1.38 0.75 -3.23", "Si 2.38 2.92 -4.69", "Si 0.51 4.03 -3.25", "Si 0.50 -0.32 -4.66", "Si 0.53 -4.68 -1.89", "Si -3.25 -2.49 -3.23", "Si -5.14 -1.41 -1.79", "Co 2.39 -3.56 -2.46", "Si -3.24 1.85 -1.80"]}, "run_times": ["the ground state of a slab in VASP, in PBEsol and then RPBE and then r²SCAN (106 atoms): 1,793 s on 16 vCPUs (AMD EPYC).", "a core hole of a slab in VASP, in PBEsol and then RPBE and then r²SCAN, 8 runs (106 atoms): 1,353 to 1,990 s each on 16 vCPUs (AMD EPYC, Intel Xeon)."]}